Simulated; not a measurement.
{"formula": "MgZrIrIn", "space_group": "F-43m", "property": "point defect", "of": {"defect": "In vacancy"}, "method": {"name": "r²SCAN supercell at one k-point, searched from several starting structures in PBEsol, corrected for its size, and set against HSE06's band edges", "program": "VASP 6.6.1, with our DFT code for the band edges and the permittivity, and pydefect 0.10.1 for the correction"}, "notes": ["Charges from +3 to −3 were calculated, in a supercell of 52 atoms whose images lie 10.4 Å apart. There, at one mean-value k-point, away from Γ, VASP relaxed ten defect structures with PBEsol, and then, with r²SCAN, the best at each charge that the defect held. A relaxation stops, often at its first step in the second functional, once it is predicted to gain under 4 meV more in the first or 8 meV in the second, and that gain is counted. One that runs out of steps may have up to 50 meV left. The size correction (after Kumagai and Oba) uses a static permittivity of 36.", "This method can miss carriers that trap themselves on low-spin Co in its oxides, so it may miss one on Ir here, and a shallow level may in truth be deep.", "Only the nearest neighbours are listed, so longer bonds may be left out.", "The remaining notes are on the crystal's structure and ground state.", "In an intermetallic compound, boride, carbide or silicide of a transition metal, the gap in r²SCAN can be too wide as well as too narrow."], "structure": {"cell": {"a": 6.596}, "sites": [["Mg", "4a", 0, 0, 0], ["Zr", "4c", 0.25, 0.25, 0.25], ["Ir", "4b", 0.5, 0.5, 0.5], ["In", "4d", 0.75, 0.75, 0.75]], "relaxed_in": "r²SCAN", "starting_structure": "a calculated one from the Open Quantum Materials Database"}, "values": {"host_band_gap_eV": 1.1, "stable_charges": [0, -1, -2, -3], "transition_levels": [{"charges": "0/-1", "above_valence_band_eV": 0.01, "below_conduction_band_eV": 1.1, "kind": "shallow acceptor"}, {"charges": "-1/-2", "above_valence_band_eV": 0.03, "below_conduction_band_eV": 1.07, "kind": "shallow acceptor"}, {"charges": "-2/-3", "above_valence_band_eV": 0.07, "below_conduction_band_eV": 1.04, "kind": "shallow acceptor"}], "formation_energy_with_fermi_level_at_valence_band_top_eV": {"0": 1.93, "-1": 1.94, "-2": 1.97, "-3": 2.04}, "formation_energy_with_fermi_level_in_mid_gap_eV": 0.38, "growth_for_these_energies": {"favours_the_defect": "most", "chemical_potentials_from_elements_at_0_K_eV": {"In": -0.27}, "in_equilibrium_with": ["the phases into which the crystal would decompose, in its place", "solid Mg₄₄Ir₇ from the Materials Project", "solid Mg₆IrIn₂ (structure by analogy)", "solid Zr₃Ir₂In₃ from OQMD", "solid MgZrIr₂ from the Materials Project"]}}, "ground_state": {"method": "r²SCAN", "program": "our DFT code", "energy_above_hull_meV_per_atom": 28, "magnetic_order": "none"}, "notes_on_the_results": {"notes": ["Aligned by the mean electrostatic potential, HSE06's valence-band top lies 0.20 eV below r²SCAN's, and its conduction-band bottom 0.02 eV above r²SCAN's, whose gap is 0.88 eV with the supercell's settings. These values leave out spin–orbit coupling, which narrows the ground state's gap by 0.02 eV. Unless it is said below, a deep level stays put while those edges move, so its depth changes by that edge's shift.", "The level (0/−1) is shallow: no deeper state of its hole was found by a search that began in PBEsol, and a hydrogen-like model with a calculated band mass of 0.71 free-electron masses binds it by under 0.01 eV. The level (−1/−2) is shallow: no deeper state of its hole was found by a search that began in PBEsol, and a hydrogen-like model with a calculated band mass of 0.71 free-electron masses binds it by roughly 0.031 eV. The level (−2/−3) is shallow: no deeper state of its hole was found by a search that began in PBEsol, and a hydrogen-like model with a calculated band mass of 0.71 free-electron masses binds it by roughly 0.069 eV.", "At a charge of −3, one Mg atom nearby moves 1.0 Å towards the site, and then has 3 Ir at 2.79 Å, 3 Zr at 2.82 Å, 3 Mg at 3.02 Å and 3 In at 3.20 Å, while 3 other Mg atoms move 1.0 Å towards the site.", "These energies put the crystal 28 meV per atom above its competing phases of other formulas, which is within the functional's error, so it is taken as level with them, which narrows the chemical potentials' range or fixes them.", "With the Fermi level less than 0.43 eV below the conduction-band bottom its energy is below zero, so it would form until it had pushed the Fermi level back."], "on_the_method": {"known_error": "This sort of defect wasn't checked systematically, but donors' levels deeper than 0.1 eV were 0.4 eV from measured ones on average, and anion vacancies' 0.6 eV; formation energies were 0.5 eV off for Schottky and Frenkel pairs, nearly all in halides, and a like calculation of neutral oxygen vacancies was 0.8 eV off."}}, "run_times": {"this_property": ["Our DFT code, r²SCAN single point (4 atoms, 5×5×5 k-mesh): 4 s on 4 vCPUs (AMD EPYC).", "Our DFT code, HSE06 single point with band energies (4 atoms, 6×6×6 k-mesh, bands at 2 k-points): 23 s on 16 vCPUs (AMD EPYC).", "Our DFT code, r²SCAN single point with band energies (4 atoms, 7×7×7 k-mesh, bands at 4 k-points): 3 s on 4 vCPUs (AMD EPYC).", "Our DFT code, r²SCAN DFPT Γ-point phonons, permittivity and Born charges with their ground state (4 atoms, 6×6×6 k-mesh, further k-points of its own for the field's response): 15 s on 4 vCPUs (AMD EPYC).", "pydefect, finite-size charge corrections, 11 runs: 1 to 2 s each on 4 vCPUs, summing to 21 s.", "Its runs, timed or not, include those on the perfect crystal, and any on an element, but not those behind its hull of competing phases."]}}